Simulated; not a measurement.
{"formula": "CoNiIr", "space_group": "C2/m", "property": "Bader charges", "method": {"name": "r²SCAN, with Bader's analysis of the density", "program": "our DFT code", "known_error": "In our tests on over 100 crystals, our DFT code's and VASP's mean charges of an element differed by 0.01 e in the median, and by about 0.3 e at most, in perchlorates, where our DFT code's match a calculation with all the electrons."}, "notes": ["A Bader charge is not an oxidation state: in a salt it's usually smaller, and in an alloy it also counts how the atoms share the space.", "Our own script averages the atoms' charges, and gives any maximum of the density on a bond between two like atoms of a non-metal or metalloid to those atoms.", "Electrons between the atoms, as in an electride, count as an atom's unless the density has a maximum there.", "The values leave out spin–orbit coupling.", "The remaining notes are on the crystal's structure and ground state.", "r²SCAN puts the magnetic metals Cr, Fe and Co too low in energy beside many of their compounds, so one that has been made can seem unstable, most of all where that element is among its competing phases.", "The magnetic orders were compared without spin–orbit coupling, which is strong on Ir, and can change which is lowest.", "r²SCAN can give a metal moments that are too large, or that the real one lacks, and can choose the wrong order."], "values": {"mean_charges_e": {"Co": 0.37, "Ni": 0.18, "Ir": -0.55}, "mean_basin_volumes_Å3": {"Co": 10.0, "Ni": 10.3, "Ir": 16.1}}, "structure": {"cell": {"a": 8.504, "b": 2.622, "c": 7.192, "beta": 114.81}, "sites": [["Co", "4i", 0.1688, 0, 0.0831], ["Ni", "4i", 0.167, 0, 0.5839], ["Ir", "4i", 0.5002, 0, 0.2483]], "relaxed_in": "r²SCAN", "starting_structure": "a calculated one from the Alexandria database"}, "ground_state": {"method": "r²SCAN", "program": "our DFT code", "energy_above_hull_meV_per_atom": 59, "magnetic_order": "ferromagnetic"}, "run_times": {"this_property": ["Our DFT code, r²SCAN single point with Bader charges (6 atoms, 1,600 k-points, spin-polarised): 66 s on 16 vCPUs (Intel Xeon)."]}}